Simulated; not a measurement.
{"formula": "ZrTiSe4", "space_group": "P2/m", "property": "Bader charges", "method": {"name": "r²SCAN+rVV10, with Bader's analysis of the density", "program": "our DFT code", "known_error": "In our tests on over 100 crystals, our DFT code's and VASP's mean charges of an element differed by 0.01 e in the median, and by about 0.3 e at most, in perchlorates, where our DFT code's match a calculation with all the electrons."}, "notes": ["A Bader charge is not an oxidation state: in a salt it's usually smaller, and in an alloy it also counts how the atoms share the space.", "Our own script averages the atoms' charges, and gives any maximum of the density on a bond between two like atoms of a non-metal or metalloid to those atoms.", "Electrons between the atoms, as in an electride, count as an atom's unless the density has a maximum there."], "caution": "The crystal's structure or ground state is in some doubt; see the notes after the results.", "values": {"mean_charges_e": {"Zr": 2.01, "Ti": 1.73, "Se": -0.93}, "mean_basin_volumes_Å3": {"Zr": 13.1, "Ti": 9.7, "Se": 30.1}}, "structure": {"cell": {"a": 6.37, "b": 3.675, "c": 6.113, "beta": 90.06}, "sites": [["Zr", "1a", 0, 0, 0], ["Ti", "1e", 0.5, 0.5, 0], ["Se", "2m", 0.3455, 0, 0.248], ["Se", "2n", 0.1787, 0.5, 0.7436]], "relaxed_in": "r²SCAN+rVV10", "starting_structure": "a calculated one from the Materials Project"}, "ground_state": {"method": "r²SCAN+rVV10", "program": "our DFT code", "energy_above_hull_meV_per_atom": 20, "magnetic_order": "none"}, "notes_on_the_results": {"notes": ["The remaining notes are on the crystal's structure and ground state.", "The ground state's bands, in r²SCAN+rVV10, touch or overlap only slightly, and that functional can close a real gap."]}, "run_times": {"this_property": ["Our DFT code, r²SCAN+rVV10 single point with Bader charges (6 atoms, 576 k-points): 9 s on 16 vCPUs (AMD EPYC)."]}}